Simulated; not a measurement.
{"material": "amorphous La₆₀Al₂₁Zr₁₀Ta₉ oxide", "family": "amorphous high-κ oxides", "design": {"base": "La", "second": "Zr", "second_percent": 10, "third": "Al", "third_percent": 21, "fourth": "Ta", "fourth_percent": 9, "nitrogen": 0}, "nominal_atomic_percent": {"Al": 7.95, "La": 22.73, "O": 62.12, "Ta": 3.41, "Zr": 3.79}, "method": "One cell of this glass, which learned potentials quenched from the melt and DFT then relaxed. One cell's values scatter about the glass's. Springs kept the hot anions from pairing. So fast a quench leaves more disorder than a real glass has, and the composition may really crystallise or unmix. VASP then calculated the cells in r²SCAN+rVV10 at one k-point, without spin. A cell counts as relaxed if no force is over 0.15 eV/Å. A learned potential proposes how the ions follow a strain or a field, and directions in which it slides are pinned. That can leave one cell's modulus a fifth too high. The moduli are Voigt's averages, an upper bound. Neighbours are counted within 1.32 times the cation's usual distance to its three nearest anions, and their means are over the cations. The mean bond length averages each kind of bond's median. The formation energy is from the elements' crystals and molecules, whose runs had their own cutoff and k-meshes, with no correction. The electrons' responses are plain r²SCAN's. The spectrum is of independent electrons on a finer mesh, with the empty bands raised by HSE06's shift. Tauc's line is fitted where α is 30,000 to 200,000 per cm, and no gap is given where it ends well below the cells' lowest transitions. The index is at 633 nm, from ε∞ in a finite field, with that spectrum's dispersion.", "check_against_measurements": {"summary": "Against measurements on dense films and bulk glasses of oxides and oxynitrides, this method's mean error, and its root-mean-square error in a change, were: density 1% low and 5% (45 cases); Young's modulus 18% low and 21% (29 cases); index 1% high and 3% (34 cases); dielectric constant κ 3% low and 37% (76 cases); Tauc gap 13% low and 23% (31 cases, and 1 with no value). Over amorphous materials of all sorts, they were 1% high and 2% for 50 bond lengths, and 1% high and 13% for 53 coordination numbers. No formation energy or thermal conductivity was compared.", "properties": {"density": {"bar": "met", "least_change_taken_as_resolved": "12%"}, "Young's modulus": {"bar": "missed, with an error in a change of 21% (23% among films), against a bar of 11% and 64% for predicting no change", "least_change_taken_as_resolved": "26%"}, "refractive index": {"bar": "missed, with an error in a change of 4.1% among films, against a bar of 3.5% and 19% for predicting no change", "least_change_taken_as_resolved": "7%"}, "dielectric constant κ": {"bar": "missed, with an error in a change of 37% (45% among films), against a bar of 15% and 90% for predicting no change", "least_change_taken_as_resolved": "57%"}, "Tauc gap": {"bar": "missed, with an error in a change of 23%, against a bar of 9% and 39% for predicting no change", "least_change_taken_as_resolved": "26%"}, "mean bond length": {"bar": "missed, with an error in a change of 2.7% among films, against a bar of 2% and 22% for predicting no change", "least_change_taken_as_resolved": "4%"}, "mean coordination number": {"bar": "missed, with an error in a change of 13% (15% among films), against a bar of 10% and 69% for predicting no change", "least_change_taken_as_resolved": "17%"}}}, "known_limit": "In the comparison with measurements, five of nine films with much La or Zr had a calculated κ of 1.6 to 1.8 times the measured one, though two of LaLuO₃ had a third too little. So a rise in κ that comes from adding either may not be real.", "atoms_in_the_cell": {"Al": 8, "La": 23, "O": 62, "Ta": 3, "Zr": 4}, "density_g_per_cm3": 5.957, "youngs_modulus_gpa": 103.921, "mean_coordination": 6.132, "mean_bond_length_angstrom": 2.314, "formation_energy_ev_per_atom": -3.604, "bulk_modulus_gpa": 96.199, "shear_modulus_gpa": 39.365, "failures": [], "structure_from_the_learned_potential": {"cubic_cell_side_angstrom": 11.486, "positions_angstrom": {"Al": [[7.124, 6.169, 10.778], [3.284, 2.263, 10.869], [0.644, 0.999, 7.398], [2.795, 5.915, 2.916], [9.29, 6.169, 0.919], [0.65, 0.481, 4.274], [5.733, 3.471, 9.348], [0.679, 3.112, 3.108]], "La": [[1.397, 3.631, 8.855], [6.246, 0.93, 4.799], [4.064, 5.755, 11.442], [9.136, 7.074, 4.149], [3.305, 10.803, 6.692], [9.142, 9.781, 6.578], [9.55, 2.349, 6.233], [3.903, 2.75, 2.683], [0.357, 0.672, 0.695], [3.61, 10.246, 2.818], [0.766, 8.477, 0.838], [1.139, 4.983, 5.502], [3.721, 10.217, 10.694], [8.964, 9.631, 10.86], [6.651, 0.284, 8.403], [9.251, 3.054, 10.055], [7.18, 5.025, 6.444], [10.054, 6.459, 8.326], [9.03, 2.783, 2.669], [6.591, 0.784, 0.713], [1.031, 8.525, 4.939], [4.853, 7.811, 5.113], [2.607, 7.005, 8.314]], "O": [[11.307, 10.552, 10.671], [0.58, 5.683, 7.675], [4.475, 7.736, 9.938], [1.637, 1.66, 3.305], [8.676, 5.377, 10.937], [7.028, 10.836, 10.386], [5.052, 0.748, 2.793], [1.861, 4.401, 3.168], [2.208, 6.356, 1.309], [5.077, 8.16, 2.899], [10.979, 3.329, 4.368], [4.367, 0.999, 11.339], [2.134, 10.581, 0.884], [1.805, 8.644, 2.817], [2.079, 5.52, 10.255], [11.339, 0.731, 5.844], [5.823, 3.563, 7.596], [1.175, 10.959, 8.059], [8.709, 7.036, 6.423], [2.988, 3.582, 0.57], [7.807, 9.059, 3.537], [3.992, 3.07, 9.444], [10.779, 0.404, 3.106], [9.799, 10.421, 8.624], [11.216, 4.27, 10.403], [1.649, 1.781, 10.512], [4.534, 2.889, 4.944], [4.831, 10.205, 4.999], [7.888, 10.38, 1.43], [11.039, 2.131, 8.212], [1.787, 8.804, 9.737], [5.466, 7.052, 7.381], [8.514, 7.752, 0.999], [10.631, 8.068, 9.954], [7.302, 7.626, 9.795], [10.408, 9.879, 1.533], [6.303, 6.484, 0.883], [11.26, 6.572, 4.704], [5.992, 5.029, 10.089], [8.21, 0.582, 3.414], [1.896, 10.792, 4.672], [11.453, 3.205, 1.522], [2.988, 4.633, 7.109], [8.061, 0.506, 6.506], [7.879, 3.279, 4.942], [6.715, 6.12, 4.334], [6.905, 2.287, 9.89], [10.166, 9.455, 4.356], [2.187, 1.863, 7.107], [4.949, 0.989, 6.917], [2.913, 8.458, 6.536], [4.787, 9.97, 8.541], [7.141, 9.398, 7.681], [8.602, 5.291, 2.325], [8.935, 4.223, 7.808], [6.493, 3.276, 2.178], [11.268, 8.556, 7.347], [9.02, 1.789, 0.543], [4.396, 5.219, 2.502], [5.268, 9.855, 0.921], [11.025, 6.229, 1.051], [2.773, 6.575, 4.525]], "Ta": [[0.113, 9.579, 8.996], [5.895, 8.33, 8.649], [9.259, 10.48, 2.928]], "Zr": [[4.026, 2.888, 6.844], [0.873, 4.815, 0.468], [6.672, 8.656, 1.799], [6.457, 5.215, 2.569]]}}, "structure_relaxed_by_dft": {"cubic_cell_side_angstrom": 11.397, "positions_angstrom": {"Al": [[7.152, 6.05, 10.658], [3.277, 2.158, 10.763], [0.593, 1.052, 7.369], [2.706, 6.333, 2.87], [9.256, 6.097, 0.945], [0.594, 0.573, 4.237], [5.765, 3.296, 9.326], [0.581, 3.253, 3.075]], "La": [[1.387, 3.648, 8.833], [6.206, 1.119, 4.781], [4.098, 5.622, 11.322], [9.113, 6.948, 4.12], [3.228, 10.788, 6.612], [8.983, 9.669, 6.46], [9.421, 2.445, 6.227], [3.763, 2.925, 2.762], [0.327, 0.668, 0.689], [3.614, 10.177, 2.818], [0.813, 8.361, 0.722], [1.298, 4.941, 5.452], [3.726, 10.09, 10.593], [8.935, 9.463, 10.751], [6.539, 0.183, 8.318], [9.221, 3.002, 10.02], [7.017, 5.16, 6.578], [10.011, 6.392, 8.285], [8.934, 2.789, 2.664], [6.469, 0.831, 0.911], [1.016, 8.461, 4.961], [4.961, 7.904, 5.217], [2.798, 6.938, 8.218]], "O": [[11.161, 10.552, 10.504], [0.601, 5.595, 7.569], [4.54, 7.695, 9.959], [1.579, 1.846, 3.408], [8.676, 5.24, 10.92], [6.666, 9.835, 9.951], [4.91, 0.889, 2.764], [1.68, 4.627, 2.928], [2.243, 6.38, 1.1], [5.137, 8.05, 2.912], [10.789, 3.409, 4.339], [4.419, 0.91, 11.131], [2.075, 10.407, 0.948], [2.097, 8.138, 2.86], [2.116, 5.477, 10.126], [11.216, 0.805, 5.809], [5.893, 3.42, 7.585], [1.119, 10.9, 7.959], [8.652, 7.002, 6.381], [2.955, 3.469, 0.547], [7.809, 8.967, 3.419], [4.005, 2.987, 9.364], [10.642, 0.482, 3.064], [9.593, 10.191, 8.547], [11.16, 4.253, 10.376], [1.668, 1.634, 10.4], [4.461, 2.997, 4.988], [4.766, 10.234, 4.923], [7.85, 10.321, 1.306], [10.89, 2.124, 8.228], [1.788, 8.762, 9.669], [5.319, 6.971, 7.451], [8.483, 7.675, 0.905], [10.649, 7.979, 9.964], [7.448, 7.292, 9.441], [10.392, 9.784, 1.508], [6.289, 6.454, 0.824], [11.225, 6.518, 4.694], [6.052, 4.838, 10.055], [8.037, 0.572, 3.29], [1.792, 10.708, 4.487], [11.29, 3.167, 1.487], [3.068, 4.659, 7.193], [7.952, 0.536, 6.488], [7.739, 3.19, 4.892], [6.668, 6.069, 4.398], [6.872, 2.042, 9.866], [10.112, 9.433, 4.317], [2.132, 1.917, 7.055], [4.912, 0.986, 6.901], [2.872, 8.472, 6.457], [4.582, 9.897, 8.394], [6.818, 9.244, 7.211], [8.508, 5.286, 2.357], [8.839, 4.26, 7.8], [6.352, 3.313, 2.16], [11.173, 8.487, 7.268], [8.931, 1.714, 0.558], [4.288, 5.347, 2.46], [5.241, 9.892, 1.011], [10.975, 6.207, 1.142], [2.874, 6.409, 4.658]], "Ta": [[0.131, 9.499, 8.9], [5.96, 8.372, 8.706], [9.195, 10.413, 2.853]], "Zr": [[4.014, 2.898, 6.902], [0.933, 4.802, 0.541], [6.623, 8.577, 1.719], [6.334, 5.252, 2.6]]}}, "run_times": ["melt and quench on the learned potential PET-MAD-S 1.6 (with VASP's single points, to correct its pressure), 6 runs (98 to 101 atoms): 4,622 to 13,225 s each on 4 vCPUs (AMD EPYC, Intel Xeon).", "r²SCAN+rVV10 relaxation in VASP, 6 runs (98 to 101 atoms): 484 to 2,150 s each on 16 vCPUs (AMD EPYC, Intel Xeon).", "r²SCAN response to a field in VASP, 4 runs (98 to 100 atoms): 3,231 to 4,818 s each on 16 vCPUs (AMD EPYC).", "r²SCAN+rVV10 force constants in VASP, 4 runs (98 to 100 atoms): 894 to 1,394 s each on 16 vCPUs (AMD EPYC, Intel Xeon).", "r²SCAN+rVV10 elastic constants in VASP, 6 runs (98 to 101 atoms): 945 to 2,545 s each on 16 vCPUs (AMD EPYC, Intel Xeon).", "HSE06 levels in VASP, 4 runs (98 to 100 atoms): 424 to 553 s each on 16 vCPUs (AMD EPYC, Intel Xeon).", "r²SCAN optical spectrum in VASP, 4 runs (98 to 100 atoms): 864 to 2,116 s each on 16 vCPUs (AMD EPYC, Intel Xeon).", "r²SCAN response to a field in VASP (again, by damped steps, as the Born charges had missed their sum rule) (100 atoms): 5,344 s on 16 vCPUs (AMD EPYC)."]}